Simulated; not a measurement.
{"formula": "YPt3B", "space_group": "P4mm", "property": "surface energy and work function", "of": {"face": "(1 0 1)", "terminations": ["half a plane of YPt, with B at 0.64 Å beneath it as cut", "half a plane of YPt, with Pt at 1.21 Å beneath it as cut"]}, "method": {"name": "r²SCAN on a slab", "program": "dft", "known_error": "In our r²SCAN tests, work functions were 0.2 eV too low on average and up to 0.7 (37 faces of 16 crystals), and five elements' mean surface energies within 21% of measurement; compounds' are untested."}, "notes": ["The surface stress is rough: in our test on one face of a metal, it went from 0.8 to 1.9 N/m with the mesh and the thickness.", "The cut leaves half of one plane on each side, and a face that ends in a whole plane can have very different values.", "The cut breaks 23.6 Y–Pt (2.87 to 3.31 Å), 15.8 Pt–Pt (2.80 to 2.83 Å), 7.9 Pt–B (2.21 Å) and 7.9 Y–B (3.14 Å) bonds per nm², for the two new faces together.", "The slab's two sides differ, so its energy and stress are their means, and any pair of numbers is in the order of the terminations.", "The slab is bare and stoichiometric. A learned potential (PET-OMat) chose its cut and starting positions, from which r²SCAN relaxed it, with its middle held. A reconstruction may have been missed, and no other thickness was tried.", "The values leave out spin–orbit coupling."], "structure": {"cell": {"a": 3.957, "c": 5.049}, "sites": [["Y", "1a", 0, 0, 0], ["Pt", "1b", 0.5, 0.5, 0.1251], ["Pt", "2c", 0.5, 0, 0.5245], ["B", "1b", 0.5, 0.5, 0.7179]], "relaxed_in": "r²SCAN", "starting_structure": "a guess, made by putting other elements into another crystal's structure, and relaxing or resizing it with learned potentials", "slab": {"atoms": 50, "thickness_A": 15.6, "surface_cell": {"a": 6.42, "b": 7.91, "gamma": 90.0}}}, "values": {"mean_surface_energy_J_per_m2": 1.85, "work_function_eV": [3.83, 3.8], "mean_tensile_surface_stress_averaged_over_directions_N_per_m": 2.1, "outer_atoms_move_out_from_slab_middle_A": [{"Y": -0.35, "Pt": -0.21}, {"Y": -0.33, "Pt": -0.55}]}, "ground_state": {"method": "r²SCAN", "program": "dft", "energy_above_hull_meV_per_atom": 0, "magnetic_order": "none"}, "notes_on_the_results": {"notes": ["Another cut of this face gives 1.94 J/m², as the mean of its two sides."]}, "run_times": {"this_property": ["The learned potential PET-OMat, first guess at the structure, which DFT may not use (5 atoms): 15 s on 4 vCPUs (Intel Xeon).", "The learned potential PET-OMat, screening and relaxations of candidate slabs, 3 runs (at most 112 atoms): from 30 s (1 face) to 1.9 min (12 faces) on 16 vCPUs (Intel Xeon), summing to 3.0 min.", "r²SCAN relaxation in a fixed cell, 5 runs (cell with vacuum): from 8 s (15 atoms, 100 k-points, 5 steps) to 3.6 min (50 atoms, 30 k-points, 8 steps) on 16 vCPUs, summing to 7.8 min.", "r²SCAN single point, 4 runs: from 69 s (5 atoms, 2,618 k-points) to 2.7 min (15 atoms, 196 k-points, cell with vacuum) on 4 vCPUs (Intel Xeon), summing to 7.1 min.", "r²SCAN single point, 6 runs: from 17 s (10 atoms, 1,428 k-points) to 1.8 min (40 atoms, 84 k-points, cell with vacuum) on 16 vCPUs, summing to 6.8 min.", "Together these used 5.2 vCPU-hours.", "These runs were for 5 cuts of its faces together."]}}